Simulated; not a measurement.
{"material": "amorphous SiO₂/largely crystalline HfO₂ with an oxide layer of 50% Rb and 50% Zr", "family": "dipole layers between amorphous silica and largely crystalline hafnia", "design": {"dopant": "Rb", "codopant": "Zr", "share": 50}, "added_cations_1e14_per_cm2": {"Rb": 3.63, "Zr": 3.63}, "method": "Learned potentials made this structure. NEP89 quenched the two films, and PET-MAD relaxed them, and then, with every mass set to 25 u, melted the middle of the stack at 5000 K, held it at 3200 K for 4.5 ps, cooled it to 1400 K in 9 ps and then to 100 K, and relaxed it. r²SCAN at 500 eV (PAW, Γ point, dipole correction) then relaxed it for up to 12 steps, towards 0.12 eV/Å. Atoms tagged 0 stayed where the potentials put them, and those tagged 2 moved as one body. The undoped stacks' and crystalline oxides' values were calculated beforehand in the DFT code, with the same PAW files. A threshold shift is the vacuum step of a blank, which is the same stack with a layer of HfO₂, less this stack's.", "check_against_measurements": "This method missed its check: for six elements, differences between mean shifts were 0.32 V off, where 0.25 was allowed and predicting no change gives 0.44. That supports a large change's direction, and not its size. The other quantities are unchecked. No measured shift was compared for Rb. No measured shift was compared for Zr.", "limits": "There is no silicon channel, gate metal or fixed charge, and the layer was put at the interface by hand. The potentials have no explicit long-range electrostatics. PET-MAD's energies favour large dipoles more than r²SCAN's do, so it probably exaggerates differences between layers. The slab's free faces can set its gap. The melt's height is fixed by an assumed volume for each oxide, which the added thickness mostly repeats.", "note": "This is one small glass. Its step scatters from glass to glass by 0.6 to 1.2 V, depending on the layer, so only the mean of many is a prediction. A state's shares are as the DFT code divides it among the atoms, and another division would give other shares.", "zero_of_the_shifts": "The blank only adds HfO₂ to HfO₂, which should shift nothing, yet its vacuum step lies 0.26 ± 0.05 V from that of the stack with no layer, for an unknown cause. So the zero of these shifts is unsure by about that much, and those from the blank were mostly more negative than the measured ones.", "threshold_shift_of_all_cells_V": {"mean": -1.13, "standard_error": 0.084, "cells": 127, "mean_from_the_stack_with_no_layer": -0.869}, "r2SCAN": {"vacuum_step_hafnia_less_silica_eV": 1.343, "slab_gap_eV": 3.799, "highest_filled_state_shares": {"Si": 0.0, "O": 0.95, "Hf": 0.04, "Rb": 0.0, "Zr": 0.0}, "lowest_empty_state_shares": {"Si": 0.29, "O": 0.66, "Hf": 0.01, "Rb": 0.03, "Zr": 0.01}, "threshold_shift_V": -1.74, "largest_force_left_eV_per_angstrom": 0.1, "dopants": {"Rb": {"effective_coordination_number": 6.01, "oxygen_bond_angstrom": 2.873, "share_of_its_oxygens_on_Si": 0.63, "share_of_its_oxygens_on_Hf": 0.47}, "Zr": {"effective_coordination_number": 5.0, "oxygen_bond_angstrom": 2.061, "share_of_its_oxygens_on_Si": 0.47, "share_of_its_oxygens_on_Hf": 0.47}}, "Si_O_Si_bridges": 42, "oxygens_on_one_Si": 12, "O_O_bonds": 0}, "structure_from_the_learned_potentials": {"cell_angstrom": [10.5, 10.5, 30.0], "elements": "Si O O Si Si Si Si O O Si Si O Si O O O O O O Si O O Si O O O O Si O Si O Si O O O O O O Si O O O Si O Si O Si Si O Si O Si Si O O Si O O O O O O O Si O Si O O O O O O O O O O Hf O O O O O O Hf Hf O Hf Hf Hf Hf O Hf O O Hf Hf Hf O O O O O O Hf Hf O O O O O O O Hf O O Hf O O O O O Hf O Hf O O O O O O O Hf O Hf O Hf Hf O O O Hf O Hf Hf O O Rb Zr O O O O O Zr Rb O Zr O O Rb Rb Zr", "tags": "111001111100101010001101100110101000101010111000011100101001101101110101111211211211111112111211211121221121112122111221211122121221121121112211111111111111111111", "positions_angstrom": [[2.736, 1.509, 17.509], [4.625, 4.942, 10.211], [2.43, 2.397, 12.825], [3.596, 3.694, 6.479], [5.059, 10.08, 8.299], [7.667, 5.7, 10.95], [2.123, 6.178, 12.192], [10.027, 1.328, 11.908], [2.557, 0.561, 16.208], [2.038, 9.218, 12.531], [6.963, 6.134, 8.066], [6.933, 4.547, 8.357], [10.111, 10.391, 11.164], [4.485, 0.013, 5.089], [6.378, 5.646, 12.028], [4.47, 0.942, 7.603], [1.707, 9.918, 13.905], [0.477, 1.61, 7.746], [4.698, 9.013, 7.151], [1.615, 8.083, 6.938], [3.715, 5.938, 12.552], [10.225, 5.793, 9.212], [4.222, 6.594, 6.432], [0.097, 3.901, 11.171], [7.932, 4.11, 10.518], [10.227, 4.294, 7.088], [6.672, 10.283, 8.466], [4.854, 9.989, 11.478], [4.762, 3.566, 12.423], [5.058, 1.201, 6.086], [7.944, 2.828, 15.389], [3.952, 9.093, 5.688], [9.903, 10.495, 9.559], [4.401, 7.62, 5.151], [2.312, 8.982, 5.729], [0.42, 6.954, 6.866], [3.645, 9.178, 12.174], [8.428, 6.353, 7.364], [4.446, 3.472, 9.512], [5.656, 6.439, 7.174], [1.132, 9.832, 11.331], [4.059, 3.789, 8.027], [3.737, 2.34, 11.938], [3.393, 2.606, 10.377], [7.274, 3.304, 9.242], [4.502, 2.638, 5.635], [7.608, 0.792, 7.567], [0.862, 3.185, 7.563], [8.03, 2.126, 8.438], [7.71, 9.483, 12.992], [3.416, 0.472, 18.615], [0.739, 4.803, 10.038], [9.959, 5.845, 7.605], [2.048, 3.235, 6.463], [8.929, 9.513, 11.881], [10.395, 0.1, 8.0], [7.177, 6.621, 9.67], [1.39, 3.783, 8.99], [3.802, 5.15, 5.831], [4.615, 9.85, 9.855], [4.678, 1.026, 12.035], [8.996, 0.065, 7.138], [1.034, 5.304, 13.051], [4.871, 5.079, 11.791], [0.916, 9.347, 7.739], [9.865, 5.637, 13.081], [5.856, 2.659, 9.722], [6.293, 9.515, 12.069], [6.688, 1.162, 6.251], [1.913, 5.764, 10.65], [2.917, 7.122, 7.347], [8.977, 6.187, 11.805], [3.909, 2.208, 20.875], [1.329, 3.601, 20.385], [7.803, 4.384, 19.875], [6.744, 0.296, 24.911], [7.687, 2.579, 18.866], [7.89, 5.884, 16.192], [8.674, 6.073, 23.271], [0.976, 0.609, 20.644], [6.658, 0.472, 18.641], [9.938, 4.032, 22.53], [6.306, 3.754, 17.79], [8.726, 7.845, 15.775], [5.124, 6.99, 20.372], [0.07, 7.53, 16.915], [2.055, 6.27, 16.811], [7.541, 5.467, 18.3], [0.206, 2.406, 21.626], [5.272, 5.873, 23.781], [9.841, 9.632, 15.523], [5.56, 2.477, 22.163], [4.962, 8.904, 19.158], [3.585, 9.464, 23.739], [7.165, 9.007, 18.792], [10.348, 5.982, 21.884], [7.611, 7.651, 22.565], [1.043, 8.45, 20.471], [7.729, 0.288, 13.978], [6.788, 8.213, 20.712], [6.656, 4.874, 24.755], [3.926, 5.542, 16.474], [0.376, 7.574, 23.035], [5.504, 9.915, 23.721], [2.73, 9.052, 19.495], [9.252, 7.571, 21.143], [7.418, 2.739, 22.821], [6.082, 6.204, 21.99], [0.013, 5.799, 19.629], [3.698, 10.134, 21.052], [1.996, 2.536, 22.656], [3.474, 7.66, 21.258], [2.748, 0.608, 22.484], [6.07, 7.943, 23.891], [8.392, 7.298, 18.51], [10.333, 7.74, 18.986], [4.146, 5.059, 20.165], [6.39, 0.328, 22.104], [4.63, 4.16, 22.758], [9.158, 9.609, 19.452], [3.518, 6.604, 24.283], [2.923, 4.117, 21.52], [2.426, 7.41, 18.42], [10.411, 0.631, 18.876], [8.553, 9.33, 23.182], [9.897, 0.864, 22.626], [8.975, 1.227, 17.496], [8.909, 2.46, 24.86], [1.111, 9.669, 18.099], [1.845, 5.699, 22.248], [4.465, 1.35, 23.307], [0.489, 4.04, 18.57], [5.707, 6.27, 18.539], [8.186, 0.989, 23.742], [0.569, 4.812, 16.469], [10.249, 9.343, 21.907], [8.311, 4.116, 23.956], [9.035, 3.967, 17.698], [9.586, 2.331, 19.814], [6.288, 2.251, 20.271], [2.468, 7.732, 23.039], [1.463, 9.663, 22.787], [5.014, 0.646, 19.895], [4.354, 4.539, 18.16], [7.742, 8.21, 13.966], [9.351, 4.142, 13.48], [5.368, 3.65, 15.143], [0.446, 2.774, 12.856], [2.49, 7.82, 15.574], [9.689, 6.427, 14.454], [3.863, 2.654, 17.365], [7.256, 8.814, 16.759], [1.664, 7.647, 12.544], [1.377, 9.4, 15.867], [5.375, 0.21, 16.019], [10.494, 2.154, 14.75], [9.215, 4.438, 15.656], [2.311, 4.745, 18.258], [1.259, 2.066, 17.988], [5.137, 7.369, 14.786], [7.32, 2.354, 12.452], [8.988, 1.106, 15.462]]}, "structure_after_r2SCAN": {"cell_angstrom": [10.5, 10.5, 30.0], "elements": "Si O O Si Si Si Si O O Si Si O Si O O O O O O Si O O Si O O O O Si O Si O Si O O O O O O Si O O O Si O Si O Si Si O Si O Si Si O O Si O O O O O O O Si O Si O O O O O O O O O O Hf O O O O O O Hf Hf O Hf Hf Hf Hf O Hf O O Hf Hf Hf O O O O O O Hf Hf O O O O O O O Hf O O Hf O O O O O Hf O Hf O O O O O O O Hf O Hf O Hf Hf O O O Hf O Hf Hf O O Rb Zr O O O O O Zr Rb O Zr O O Rb Rb Zr", "tags": "111001111100101010001101100110101000101010111000011100101001101101110101111211211211111112111211211121221121112122111221211122121221121121112211111111111111111111", "positions_angstrom": [[2.359, 1.318, 17.538], [4.535, 4.918, 10.224], [2.287, 2.318, 12.78], [3.596, 3.694, 6.479], [5.059, 10.08, 8.299], [7.577, 5.67, 10.969], [2.001, 6.116, 12.245], [9.826, 1.27, 11.862], [2.222, 0.389, 16.222], [1.845, 9.16, 12.538], [6.963, 6.134, 8.066], [6.933, 4.547, 8.357], [9.927, 10.323, 11.148], [4.485, 0.013, 5.089], [6.275, 5.61, 12.021], [4.47, 0.942, 7.603], [1.484, 9.824, 13.916], [0.477, 1.61, 7.746], [4.698, 9.013, 7.151], [1.615, 8.083, 6.938], [3.604, 5.9, 12.588], [10.204, 5.763, 9.209], [4.222, 6.594, 6.432], [0.026, 3.822, 11.16], [7.855, 4.085, 10.538], [10.227, 4.294, 7.088], [6.672, 10.283, 8.466], [4.687, 9.941, 11.454], [4.623, 3.526, 12.407], [5.058, 1.201, 6.086], [7.642, 2.694, 15.255], [3.952, 9.093, 5.688], [9.83, 10.465, 9.528], [4.401, 7.62, 5.151], [2.312, 8.982, 5.729], [0.42, 6.954, 6.866], [3.433, 9.177, 12.11], [8.428, 6.353, 7.364], [4.398, 3.45, 9.522], [5.656, 6.439, 7.174], [0.932, 9.753, 11.337], [4.059, 3.789, 8.027], [3.61, 2.294, 11.912], [3.331, 2.557, 10.336], [7.24, 3.294, 9.243], [4.502, 2.638, 5.635], [7.608, 0.792, 7.567], [0.862, 3.185, 7.563], [8.03, 2.126, 8.438], [7.49, 9.367, 12.941], [3.038, 0.284, 18.637], [0.679, 4.746, 10.062], [9.959, 5.845, 7.605], [2.048, 3.235, 6.463], [8.72, 9.447, 11.824], [10.395, 0.1, 8.0], [7.139, 6.606, 9.671], [1.39, 3.783, 8.99], [3.802, 5.15, 5.831], [4.531, 9.835, 9.814], [4.555, 0.981, 12.015], [8.996, 0.065, 7.138], [0.903, 5.247, 13.099], [4.761, 5.053, 11.812], [0.916, 9.347, 7.739], [9.73, 5.553, 13.107], [5.816, 2.642, 9.69], [6.099, 9.39, 12.001], [6.688, 1.162, 6.251], [1.834, 5.699, 10.701], [2.917, 7.122, 7.347], [8.894, 6.136, 11.809], [3.489, 1.998, 20.872], [0.903, 3.405, 20.363], [7.41, 4.218, 19.826], [6.303, 0.106, 24.89], [7.265, 2.398, 18.864], [7.524, 5.756, 16.122], [8.233, 5.883, 23.25], [0.56, 0.45, 20.619], [6.274, 0.264, 18.66], [9.497, 3.842, 22.508], [5.93, 3.562, 17.732], [8.404, 7.72, 15.76], [4.695, 6.787, 20.357], [-0.307, 7.381, 16.89], [1.672, 6.085, 16.794], [7.148, 5.284, 18.246], [-0.236, 2.22, 21.613], [4.83, 5.683, 23.759], [9.523, 9.494, 15.467], [5.114, 2.31, 22.164], [4.539, 8.676, 19.12], [3.143, 9.274, 23.718], [6.779, 8.803, 18.786], [9.901, 5.793, 21.882], [7.169, 7.461, 22.544], [0.624, 8.297, 20.45], [7.461, 0.172, 13.911], [6.358, 8.032, 20.689], [6.215, 4.684, 24.733], [3.538, 5.343, 16.463], [-0.065, 7.384, 23.014], [5.063, 9.725, 23.699], [2.33, 8.874, 19.477], [8.825, 7.374, 21.118], [6.977, 2.549, 22.8], [5.642, 6.012, 21.965], [-0.393, 5.605, 19.596], [3.268, 9.928, 21.042], [1.555, 2.346, 22.634], [3.057, 7.457, 21.242], [2.307, 0.418, 22.462], [5.628, 7.754, 23.87], [8.005, 7.112, 18.46], [9.952, 7.539, 18.981], [3.71, 4.857, 20.151], [5.948, 0.138, 22.082], [4.189, 3.97, 22.736], [8.758, 9.413, 19.42], [3.076, 6.414, 24.262], [2.474, 3.934, 21.523], [1.958, 7.217, 18.416], [10.009, 0.443, 18.867], [8.111, 9.14, 23.161], [9.456, 0.674, 22.605], [8.586, 1.05, 17.44], [8.468, 2.27, 24.839], [0.73, 9.512, 18.071], [1.404, 5.509, 22.227], [4.023, 1.16, 23.286], [0.094, 3.853, 18.557], [5.309, 6.057, 18.521], [7.745, 0.799, 23.72], [0.2, 4.636, 16.43], [9.811, 9.148, 21.908], [7.869, 3.926, 23.935], [8.647, 3.798, 17.639], [9.158, 2.138, 19.786], [5.86, 2.094, 20.252], [2.026, 7.542, 23.017], [1.022, 9.473, 22.766], [4.64, 0.433, 19.947], [3.956, 4.348, 18.166], [7.496, 8.082, 13.898], [9.219, 4.042, 13.445], [4.927, 3.368, 15.159], [0.276, 2.652, 12.88], [2.136, 7.651, 15.572], [9.451, 6.32, 14.468], [3.478, 2.468, 17.39], [6.898, 8.659, 16.721], [1.516, 7.581, 12.549], [1.046, 9.238, 15.871], [5.039, 0.068, 16.056], [10.238, 1.966, 14.696], [8.855, 4.317, 15.63], [1.911, 4.558, 18.234], [0.874, 1.874, 17.988], [4.887, 7.211, 15.033], [7.159, 2.316, 12.465], [8.687, 0.969, 15.424]]}, "run_times": ["melt and quench of 2 cells with the learned potential PET-MAD, 64 runs (162 atoms): 2,123 to 4,220 s each on 4 vCPUs (AMD EPYC, Intel Xeon).", "r²SCAN relaxation, 127 runs (162 atoms): 100 to 1,238 s each on 16 vCPUs (AMD EPYC, Intel Xeon).", "HSE06 single point, 4 runs (162 atoms): 411 to 592 s each on 16 vCPUs (AMD EPYC)."]}